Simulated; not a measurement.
{"material": "amorphous Al₅₅Hf₄₀Sr₅ oxide", "nominal_atomic_percent": {"Al": 20.56, "Hf": 14.95, "O": 62.62, "Sr": 1.87}, "how_its_cells_were_made": "The learned potential PET-MAD-S 1.6 cooled 6 melts of about 100 atoms (starting temperature 3900 to 4500 K) at 86 to 98 K/ps, with its pressure corrected to DFT's, to 45% of their starting temperature, and then to 300 K in a few ps. VASP, in r²SCAN+rVV10 without spin, then relaxed each glass's atoms and volume at 0 K. Springs kept the hot anions from pairing. So fast a quench leaves more disorder than a real glass has, and the composition may really crystallise or unmix.", "cell": "Number 5 of 6. One cell's values scatter about the glass's.", "atoms_in_the_cell": {"Al": 20, "Hf": 15, "O": 62, "Sr": 2}, "structure": {"method": "A learned potential's quench, last relaxed in r²SCAN+rVV10 by our DFT code.", "cubic_cell_side_angstrom": 10.528, "positions_angstrom": {"Al": [[9.71, 3.91, 7.22], [8.8, 4.94, 4.89], [3.67, 8.62, 1.66], [9.19, 10.44, 1.77], [4.79, 0.68, 0.95], [3.71, 0.29, 3.68], [3.22, 6.24, 0.03], [8.69, 4.65, 9.99], [9.57, 6.82, 8.07], [5.23, 3.46, 0.1], [5.58, 6.14, 1.57], [1.46, 0.54, 1.61], [5.22, 0.43, 5.99], [5.91, 9.94, 8.69], [10.47, 0.87, 7.73], [6.4, 6.75, 9.21], [7.61, 1.69, 10.25], [2.98, 0.1, 9.52], [8.4, 9.48, 9.13], [7.99, 10.49, 6.17]], "Hf": [[6.51, 2.94, 7.41], [8.42, 7.67, 0.94], [0.73, 8.53, 10.05], [6.37, 8.84, 3.37], [9.7, 2.91, 2.31], [2.76, 1.82, 6.91], [0.54, 0.66, 4.75], [1.26, 8.66, 6.93], [1.89, 4.41, 5.08], [6.77, 7.7, 6.52], [2.74, 3.11, 2.11], [4.15, 5.13, 7.5], [3.47, 7.33, 4.43], [9.39, 7.87, 4.55], [0.69, 5.79, 2.24]], "O": [[2.51, 7.8, 0.54], [9.66, 6.16, 3.52], [10.41, 4.71, 5.78], [1.97, 0.88, 3.24], [10.4, 7.23, 1.09], [1.06, 2.2, 1.21], [2.93, 5.53, 9.03], [2.34, 5.07, 1.16], [9.24, 7.89, 9.53], [5.0, 6.49, 10.45], [4.7, 0.08, 9.72], [0.27, 9.92, 1.15], [6.06, 1.9, 0.51], [7.87, 3.21, 9.38], [5.56, 4.39, 1.6], [5.49, 7.68, 4.75], [10.04, 7.53, 6.45], [8.42, 3.72, 3.61], [8.08, 9.2, 7.37], [4.27, 1.55, 2.47], [5.4, 3.98, 8.91], [10.13, 10.14, 8.89], [3.33, 5.78, 5.75], [8.6, 8.93, 2.74], [4.77, 1.62, 7.37], [0.8, 7.29, 8.47], [3.4, 3.76, 3.87], [6.87, 7.16, 2.17], [3.6, 2.86, 0.32], [2.25, 1.47, 8.81], [8.13, 3.84, 6.45], [9.51, 0.77, 6.19], [5.55, 9.54, 7.01], [2.91, 10.46, 0.8], [7.9, 6.5, 5.23], [2.58, 3.79, 7.04], [7.59, 5.97, 10.44], [8.27, 9.64, 0.45], [3.57, 0.75, 5.37], [9.77, 5.07, 8.61], [8.74, 1.57, 1.05], [0.82, 3.89, 3.13], [10.42, 2.56, 8.02], [5.46, 4.03, 6.24], [7.34, 0.54, 8.93], [6.65, 8.51, 9.42], [7.7, 9.15, 4.99], [5.5, 10.48, 4.19], [9.75, 4.4, 0.88], [9.77, 0.97, 3.21], [1.31, 0.21, 6.75], [6.84, 1.29, 6.03], [1.79, 6.3, 3.79], [2.86, 8.35, 5.99], [5.32, 6.76, 7.7], [2.18, 9.29, 8.8], [3.2, 9.13, 3.3], [1.37, 2.39, 5.38], [4.26, 7.03, 2.39], [0.42, 9.17, 4.78], [5.26, 9.57, 1.66], [7.75, 6.57, 7.9]], "Sr": [[5.87, 3.14, 3.84], [1.46, 3.65, 9.59]]}}, "density": {"method": "The volume that VASP's r²SCAN+rVV10 gave after the learned potential's quench.", "known_error": "It was 4% from the measured density (root mean square) in 45 oxide glasses and dense films.", "g_per_cm3": 6.24}, "thermal_conductivity": {"method": "Calculated by the harmonic theory of Allen and Feldman, in r²SCAN+rVV10 without spin, by our plane-wave PAW DFT code. That relaxed the cell's atoms again at its volume, to 0.003 eV/Å, and found its force constants by perturbation theory, at 500 eV and Γ. They were interpolated to 4×4×4 wavevectors, with the long-ranged forces of the Born charges. A mode's diffusivity sums its couplings to the others by the heat flux, and we gave that sum's delta function a Gaussian's standard deviation of 1.4 meV, which is four spacings of the lower half of the modes. The modes have Bose–Einstein statistics, and the structure is frozen at every temperature. Anharmonicity, the long free paths of sound waves, any electrons' heat and a film's interfaces are left out.", "known_error": "It usually reads low, and it failed its check on films. For about 55 bulk oxide glasses at room temperature, it gave a median 0.8 of the measured value, and 0.65 to 1.1 for eight in ten. About a quarter of those were measured as diffusivities, which we multiplied by our own heat capacities. For 19 oxide and nitride films the median was 0.8 too, but that range was 0.5 to 1.6, and it predicted the changes between one laboratory's films no better than assuming none. In–Zn and In–Ga–Zn oxides read 0.45 to 0.75, and no oxide of Hf or Zr could be checked. Other temperatures are nearly unchecked, and the cold values can be much lower still, as Si₃N₄'s was at 100 K.", "at_300_k_w_per_m_k": 0.881, "along_x_y_and_z_at_300_k_w_per_m_k": [0.854, 0.856, 0.932], "by_temperature_w_per_m_k": {"100 K": 0.362, "150 K": 0.541, "200 K": 0.686, "250 K": 0.797, "300 K": 0.881, "400 K": 0.989, "500 K": 1.05, "600 K": 1.09}}, "dielectric_response": {"method": "Perturbation theory in r²SCAN+rVV10 by our DFT code, on a shifted 2×2×2 mesh, with the ions' part from the harmonic modes at Γ. One soft mode can dominate that part in a cell.", "known_error": "These weren't themselves checked against measurements. In 356 oxide cells both constants were a median 2% above those of a method in VASP, whose static constant erred by about 25% against measured oxides. That one was 1.6 to 1.8 times too high for five of nine films with much La or Zr, and only 0.4 to 0.6 of the four highest measured constants, those of Nb₂O₅, SrTa₂O₆, LaLuO₃ and a bismuth borate.", "electronic_dielectric_constant": 3.5, "static_dielectric_constant": 12.6, "mean_born_charges_e": {"Al": 2.86, "Hf": 4.71, "O": -2.14, "Sr": 2.57}}, "run_times": ["r²SCAN+rVV10 relaxation, perturbation theory with a field and Allen–Feldman sums in our DFT code (99 atoms): 588 s on 16 vCPUs (AMD EPYC)."]}